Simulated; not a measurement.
{"formula": "K2HgGeBr6", "space_group": "R3", "property": "relaxed structure and formation energy", "method": {"name": "r²SCAN+rVV10", "program": "dft"}, "notes": ["The values with spin–orbit coupling rest on a further run, with no atom moved. All the others leave it out.", "The hull is built from a list of measured and predicted phases of these elements, in the same method. Most of those were relaxed by a learned potential and then loosely by DFT, which in a few left the potential's cell as it was.", "A label such as K1 counts that element's sites, in the structure's order.", "Our list of phases has no other structure of this formula, so none was compared."], "caution": "Some of these results are doubtful; see the notes after them.", "structure": {"cell": {"a": 7.717, "c": 18.475}, "sites": [["K", "3a", 0, 0, 0], ["K", "3a", 0, 0, 0.4993], ["Hg", "3a", 0, 0, 0.265], ["Ge", "3a", 0, 0, 0.7656], ["Br", "9b", 0.0073, 0.4226, 0.5198], ["Br", "9b", 0.0878, 0.7542, 0.3538]], "relaxed_in": "r²SCAN+rVV10", "before_relaxation": {"source": "a calculated one from the Alexandria database", "space_group": "R3", "cell": {"a": 7.808, "c": 23.031}, "sites": [["K", "3a", 0, 0, 0], ["K", "3a", 0, 0, 0.4841], ["Hg", "3a", 0, 0, 0.2311], ["Ge", "3a", 0, 0, 0.781], ["Br", "9b", 0.0168, 0.3761, 0.5598], ["Br", "9b", 0.072, 0.7103, 0.3927]]}}, "values": {"formation_energy_eV_per_atom": -1.108, "energy_above_hull_meV_per_atom": 48, "cohesive_energy_eV_per_atom": 2.66, "band_gap_eV": 0.86, "gap_is_direct": false, "least_direct_gap_eV": 1.61, "density_g_per_cm3": 4.34, "volume_Å3_per_atom": 31.76, "magnetic_order": "none", "formation_energy_with_spin_orbit_eV_per_atom": -1.103, "band_gap_with_spin_orbit_eV": 0.85, "least_direct_gap_with_spin_orbit_eV": 1.59, "dimensions_of_bonding": 3, "is_polar": true, "nearest_neighbours_Å": {"Ge–Br": 2.73, "Hg–Br": 2.77, "K–Br": 3.26}, "neighbours": {"K1": "6 Br (3 at 3.27 and 3 at 3.53 Å) [3 more Br at 4.18 Å]", "K2": "6 Br (3 at 3.26 and 3 at 3.54 Å) [3 more Br at 4.17 Å]", "Hg": "6 Br (3 at 2.77 and 3 at 2.83 Å) [HgBr₆ octahedron, angles 87 to 95°]", "Ge": "6 Br (3 at 2.73 and 3 at 2.79 Å) [GeBr₆ octahedron, angles 88 to 94°]", "Br1": "1 Hg at 2.77 Å, 1 Ge at 2.79 Å (Hg–Br–Ge 154°) and 2 K at 3.26 and 3.53 Å", "Br2": "1 Ge at 2.73 Å, 1 Hg at 2.83 Å (Ge–Br–Hg 154°) and 2 K at 3.27 and 3.54 Å"}, "lowest_mixture_of_other_formulas": [{"formula": "K3Ge2Br7", "space_group": "P2_1/c", "share_of_atoms": 0.379, "formation_energy_eV_per_atom": -1.308, "structure_is_by_analogy": true}, {"formula": "K4HgBr6", "space_group": "P4/mnc", "share_of_atoms": 0.289, "formation_energy_eV_per_atom": -1.602, "structure_is_by_analogy": true}, {"formula": "GeBr4", "space_group": "Pa-3", "share_of_atoms": 0.184, "formation_energy_eV_per_atom": -0.67, "structure_is_from": "the Materials Project"}, {"formula": "HgBr", "space_group": "I4/mmm", "share_of_atoms": 0.147, "formation_energy_eV_per_atom": -0.492, "structure_is_from": "the Materials Project"}], "energy_above_that_mixture_meV_per_atom": 48}, "notes_on_the_results": {"notes": ["DFT reaches this structure both by itself and after a learned potential has taken the relaxation's first steps. No distortion of lower symmetry was looked for, except any that an order of spins or orbitals brings, so the crystal may be unstable against one.", "The crystal's relaxation moved far from the starting structure.", "Through its 6 Br, Hg shares corners with 6 Ge. Through its 6 Br, Ge shares corners with 6 Hg. That count leaves out K.", "The formation energy is relative to bcc K, solid Hg, diamond Ge and solid Br₂.", "No moments survive from a start with parallel spins.", "The band gap is indirect, from the zone-boundary point k = (0, 0.5, 1) to the zone-boundary point k = (0.5, 0, 0.5). The least direct gap lies at a point near k = (0.56, −0.19, 0.67). Here k is in the reciprocal axes of the conventional cell.", "At its size, the gap in r²SCAN+rVV10 is typically 20 to 40% too narrow, by our tests, and can be under half the real one."], "on_the_method": {"known_error": "On compounds with a large volume per atom in our tests, it missed measured formation enthalpies by 0.06 eV per atom and volumes by 1.7% on average. Its competing phases and elements may have used any of our builds. Put on one zero, their energies agreed within 0.13 meV per atom in nine of ten, but about one magnetic run in fifty ended in another state."}}, "run_times": {"relaxation_and_ground_state": ["The learned potential PET-MAD, first guess at the structure, which DFT may not use (10 atoms): 16 s on 4 vCPUs (AMD EPYC).", "r²SCAN+rVV10 single point, 4 runs (10 atoms): from 12 s (3×3×3 k-mesh) to 28 s (25 k-points, spin-polarised) on 4 vCPUs (Intel Xeon), summing to 78 s.", "r²SCAN+rVV10 relaxation, 4 runs (10 atoms): from 15 s (3×3×3 k-mesh, 3 steps) to 51 s (25 k-points, 14 steps) on 4 vCPUs (Intel Xeon), summing to 2.1 min.", "r²SCAN+rVV10 single point with band energies, 2 runs (10 atoms, 3×3×3 k-mesh): 8 s (bands at 48 k-points) and 16 s (bands at 60 k-points) on 16 vCPUs (Intel Xeon).", "r²SCAN+rVV10 single point with band energies, 2 runs (10 atoms, 3×3×3 k-mesh): 17 s (bands at 15 k-points) and 25 s (bands at 30 k-points) on 4 vCPUs (Intel Xeon).", "r²SCAN+rVV10+SOC single point with band energies (10 atoms, 3×3×3 k-mesh, bands at 10 k-points): 10 s on 16 vCPUs (Intel Xeon).", "Together these used 26 vCPU-minutes."]}}